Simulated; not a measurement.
{"formula": "Rh6Ga5Sn", "space_group": "Cmmm", "property": "electric field gradients and quadrupole couplings", "method": {"name": "r²SCAN", "program": "dft", "known_error": "In our tests on 74 crystals, 83 quadrupole couplings of various elements lay typically 10% from the measured ones, and within 25% four times in five, though small ones can be far off."}, "notes": ["The gradients are for atoms at rest. Vzz is the tensor's principal value of largest size. A coupling is the size of eQVzz/h, for the isotope's tabulated quadrupole moment Q (Stone, IAEA, INDC(NDS)-0833, 2021). A site's number counts its element's sites in the structure's order.", "Spin–orbit coupling is left out, which can move the gradients at and beside Sn. In our tests it moved some heavy elements' by next to nothing, and Bi's in Bi₂Se₃ by over half."], "caution": "Some of these results are doubtful; see the notes after them.", "values": {"sites": {"Rh1": {"Vzz_1e21_V_per_m2": 1.82, "asymmetry": 0.13}, "Rh2": {"Vzz_1e21_V_per_m2": 3.05, "asymmetry": 0.04}, "Ga1": {"Vzz_1e21_V_per_m2": 1.55, "asymmetry": 0.17, "Vzz_axis": "along b", "isotope": "69Ga", "quadrupole_coupling_size_MHz": 6.41, "highest_NQR_line_MHz": 3.22}, "Ga2": {"Vzz_1e21_V_per_m2": -1.62, "asymmetry": 0.43, "Vzz_axis": "along c", "isotope": "69Ga", "quadrupole_coupling_size_MHz": 6.72, "highest_NQR_line_MHz": 3.46}, "Ga3": {"Vzz_1e21_V_per_m2": -3.21, "asymmetry": 0.14, "Vzz_axis": "along c", "isotope": "69Ga", "quadrupole_coupling_size_MHz": 13.3, "highest_NQR_line_MHz": 6.67}, "Sn": {"Vzz_1e21_V_per_m2": -6.89, "asymmetry": 0.02}}}, "structure": {"cell": {"a": 4.16, "b": 12.532, "c": 6.508}, "sites": [["Rh", "4k", 0, 0, 0.2375], ["Rh", "8n", 0, 0.3315, 0.2426], ["Ga", "2b", 0.5, 0, 0], ["Ga", "4i", 0, 0.1665, 0], ["Ga", "4j", 0, 0.1715, 0.5], ["Sn", "2c", 0.5, 0, 0.5]], "relaxed_in": "r²SCAN", "starting_structure": "a calculated one from the Alexandria database"}, "ground_state": {"method": "r²SCAN", "program": "dft", "energy_above_hull_meV_per_atom": 57, "magnetic_order": "none"}, "notes_on_the_results": {"notes": ["By Löwdin's projections, Ga1's p orbital along the axis of Vzz holds 0.71 electrons, and the two across it 0.73 each on average; Ga2's p orbital along the axis of Vzz holds 0.75 electrons, and the two across it 0.71 each on average; Ga3's p orbital along the axis of Vzz holds 0.77 electrons, and the two across it 0.70 each on average. These counts move charge from anions to cations, so they compare only between sites with like neighbours, and to about 0.03 electron. In our tests an imbalance of under 0.2 electron followed the gradient poorly.", "At Rh1, Rh2 and Sn, a coarser mesh of k-points may change the gradient by up to a quarter, or by 0.04 × 10²¹ V/m² where it is small."]}, "run_times": {"this_property": ["r²SCAN single point with electric field gradients (12 atoms, 1,050 k-points): 19 s on 16 vCPUs (AMD EPYC).", "r²SCAN single point with electric field gradients (12 atoms, 480 k-points): 32 s on 4 vCPUs (AMD EPYC).", "r²SCAN single point (12 atoms, 480 k-points): 30 s on 4 vCPUs (AMD EPYC).", "Together these used 9.2 vCPU-minutes."]}}